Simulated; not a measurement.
{"formula": "La3SnO6", "space_group": "R-3", "property": "electric field gradients and quadrupole couplings", "method": {"name": "r²SCAN", "program": "dft", "known_error": "In our tests on 74 crystals, 83 quadrupole couplings of various elements lay typically 10% from the measured ones, and within 25% four times in five, though small ones can be far off."}, "notes": ["The gradients are for atoms at rest. Vzz is the tensor's principal value of largest size. A coupling is the size of eQVzz/h, for the isotope's tabulated quadrupole moment Q (Stone, IAEA, INDC(NDS)-0833, 2021). A site's number counts its element's sites in the structure's order.", "Spin–orbit coupling is left out, which can move the gradients at and beside Sn. In our tests it moved some heavy elements' by next to nothing, and Bi's in Bi₂Se₃ by over half.", "The remaining notes are on the crystal's structure and ground state.", "The gap in r²SCAN is typically 20 to 30% too narrow, by our tests."], "caution": "Some of these results are doubtful; see the notes after them.", "values": {"sites": {"La": {"Vzz_1e21_V_per_m2": 6.64, "asymmetry": 0.8, "Vzz_axis": "at 80° to its shortest bond (to O)", "isotope": "139La", "quadrupole_coupling_size_MHz": 33.1, "highest_NQR_line_MHz": 6.6}, "Sn1": {"Vzz_1e21_V_per_m2": -1.64, "asymmetry": 0.0}, "Sn2": {"Vzz_1e21_V_per_m2": 5.3, "asymmetry": 0.0}, "O1": {"Vzz_1e21_V_per_m2": 5.16, "asymmetry": 0.11, "isotope": "17O", "quadrupole_coupling_size_MHz": 3.19, "highest_NQR_line_MHz": 0.955}, "O2": {"Vzz_1e21_V_per_m2": 2.79, "asymmetry": 0.26, "isotope": "17O", "quadrupole_coupling_size_MHz": 1.73, "highest_NQR_line_MHz": 0.511}}}, "structure": {"cell": {"a": 10.299, "c": 11.44}, "sites": [["La", "18f", 0.0394, 0.2662, 0.203], ["Sn", "3a", 0, 0, 0], ["Sn", "3b", 0, 0, 0.5], ["O", "18f", 0.0274, 0.1756, 0.8899], ["O", "18f", 0.0363, 0.2359, 0.4068]], "relaxed_in": "r²SCAN", "starting_structure": "a calculated one from the Alexandria database"}, "ground_state": {"method": "r²SCAN", "program": "dft", "energy_above_hull_meV_per_atom": 104, "magnetic_order": "none"}, "notes_on_the_results": {"notes": ["Where the asymmetry is near 1, Vzz's sign and axis say little."]}, "run_times": {"this_property": ["r²SCAN single point with electric field gradients (20 atoms, 128 k-points): 9 s on 16 vCPUs (AMD EPYC)."]}}